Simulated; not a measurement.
{"material": "amorphous SiO₂/largely crystalline HfO₂ with an oxide layer of 75% Sr and 25% Tc", "family": "dipole layers between amorphous silica and largely crystalline hafnia", "design": {"dopant": "Tc", "codopant": "Sr", "share": 75}, "added_cations_1e14_per_cm2": {"Sr": 5.44, "Tc": 1.81}, "method": "Learned potentials made this structure. NEP89 quenched the two films, and PET-MAD relaxed them, and then, with every mass set to 25 u, melted the middle of the stack at 5000 K, held it at 3200 K for 4.5 ps, cooled it to 1400 K in 9 ps and then to 100 K, and relaxed it. r²SCAN at 500 eV (PAW, Γ point, dipole correction) then relaxed it for up to 12 steps, towards 0.12 eV/Å. Atoms tagged 0 stayed where the potentials put them, and those tagged 2 moved as one body. The undoped stacks' and crystalline oxides' values were calculated beforehand in the DFT code, with the same PAW files. A threshold shift is the vacuum step of a blank, which is the same stack with a layer of HfO₂, less this stack's. In trials with Tc alone, no chain of bonds joined the silica to the hafnia in 8 of 11 cells. The shift of such a cell is that of two separate faces with the oxide between them, and not of a bonded gate stack.", "check_against_measurements": "This method missed its check: for six elements, differences between mean shifts were 0.32 V off, where 0.25 was allowed and predicting no change gives 0.44. That supports a large change's direction, and not its size. The other quantities are unchecked. Measured with Sr alone, in other stacks: the most negative of five caps of unknown dose (Kirsch et al., Applied Physics Letters, 2008), whose shifts were 0.25 to 0.6 V in size (Sivasubramani et al., VLSI Symposium 2007). No measured shift was compared for Tc.", "limits": "There is no silicon channel, gate metal or fixed charge, and the layer was put at the interface by hand. The potentials have no explicit long-range electrostatics. PET-MAD's energies favour large dipoles more than r²SCAN's do, so it probably exaggerates differences between layers. The slab's free faces can set its gap. The melt's height is fixed by an assumed volume for each oxide, which the added thickness mostly repeats.", "note": "This is one small glass. Its step scatters from glass to glass by 0.6 to 1.2 V, depending on the layer, so only the mean of many is a prediction. A state's shares are as the DFT code divides it among the atoms, and another division would give other shares.", "zero_of_the_shifts": "The blank only adds HfO₂ to HfO₂, which should shift nothing, yet its vacuum step lies 0.26 ± 0.05 V from that of the stack with no layer, for an unknown cause. So the zero of these shifts is unsure by about that much, and those from the blank were mostly more negative than the measured ones.", "threshold_shift_of_all_cells_V": {"mean": -0.883, "standard_error": 0.09, "cells": 110, "mean_from_the_stack_with_no_layer": -0.602}, "left_out_of_the_mean_because": "the gap was under 0.2 eV", "r2SCAN": {"vacuum_step_hafnia_less_silica_eV": 1.089, "slab_gap_eV": 0.143, "highest_filled_state_shares": {"Si": 0.0, "O": 0.94, "Hf": 0.05, "Tc": 0.01, "Sr": 0.01}, "lowest_empty_state_shares": {"Si": 0.0, "O": 0.5, "Hf": 0.01, "Tc": 0.48, "Sr": 0.01}, "threshold_shift_V": -3.111, "largest_force_left_eV_per_angstrom": 0.459, "dopants": {"Sr": {"effective_coordination_number": 5.18, "oxygen_bond_angstrom": 2.49, "share_of_its_oxygens_on_Si": 0.31, "share_of_its_oxygens_on_Hf": 0.65}, "Tc": {"effective_coordination_number": 3.8, "oxygen_bond_angstrom": 1.719, "share_of_its_oxygens_on_Si": 0.25, "share_of_its_oxygens_on_Hf": 0.12}}, "Si_O_Si_bridges": 44, "oxygens_on_one_Si": 8, "O_O_bonds": 0}, "structure_from_the_learned_potentials": {"cell_angstrom": [10.5, 10.5, 30.0], "elements": "Si O Si O Si O Si Si O O O Si O Si O O O Si O O O O Si O Si O O O O Si O O O O O O Si Si Si Si Si O O O O O Si O O O O O O O O O Si O O O Si Si O O O Si O Si O O Si Si O O Hf Hf O O Hf O Hf O O O O Hf Hf O Hf O Hf O O Hf O O O O O Hf O Hf O O O O Hf O O O O Hf O O Hf O O Hf Hf O O Hf O Hf Hf O Hf O O O Hf O O O Hf O O O O O O Hf Hf O O Tc Sr O O O O Sr O O O Sr Sr O O Sr O O O Sr Tc", "tags": "010100001111110111111101100110010010111010000111100000100001010011010010121221122121122112221112211121211111221211112211122212121221221222121222111111111111111111111", "positions_angstrom": [[3.743, 9.258, 7.326], [7.032, 10.344, 11.909], [0.996, 9.025, 6.485], [4.519, 1.507, 21.108], [5.669, 6.847, 7.492], [3.729, 0.395, 7.54], [1.188, 6.043, 6.165], [9.689, 3.949, 5.934], [0.288, 6.45, 12.253], [7.216, 8.236, 13.478], [0.143, 0.808, 12.004], [8.743, 1.129, 9.36], [8.066, 8.646, 16.027], [1.123, 5.872, 11.001], [6.398, 7.084, 8.918], [5.286, 5.723, 12.48], [0.752, 3.262, 11.956], [6.97, 8.681, 11.943], [0.304, 4.851, 10.041], [9.135, 10.232, 10.096], [3.01, 2.72, 10.691], [2.43, 5.13, 11.638], [3.985, 4.706, 6.287], [9.058, 2.569, 13.086], [2.395, 3.491, 12.007], [5.349, 4.508, 5.361], [6.988, 3.467, 7.195], [9.061, 2.302, 10.468], [5.311, 8.768, 11.631], [10.188, 5.199, 8.6], [9.614, 4.097, 7.561], [9.819, 8.866, 12.204], [8.946, 6.193, 8.884], [3.477, 3.138, 6.525], [1.632, 7.132, 10.104], [4.702, 2.614, 8.607], [6.239, 4.55, 11.882], [0.121, 7.808, 13.17], [4.536, 2.4, 10.214], [4.295, 1.884, 7.222], [10.006, 2.294, 11.786], [2.595, 9.152, 6.177], [4.532, 5.652, 7.537], [8.241, 4.316, 5.229], [0.747, 9.041, 8.096], [4.888, 0.843, 10.572], [7.996, 7.555, 14.723], [9.566, 7.419, 14.349], [7.782, 7.774, 10.893], [8.18, 1.117, 6.19], [0.695, 7.567, 5.818], [9.844, 1.242, 8.2], [0.072, 10.287, 5.997], [0.232, 5.026, 5.348], [1.281, 9.603, 10.502], [2.716, 5.594, 5.762], [6.854, 4.629, 6.043], [5.634, 1.477, 6.41], [7.288, 1.22, 8.601], [6.695, 3.889, 13.294], [9.772, 1.103, 6.548], [10.328, 9.953, 11.151], [5.046, 8.304, 6.99], [3.22, 8.6, 8.719], [7.304, 5.225, 10.789], [7.622, 6.516, 9.85], [6.85, 6.189, 6.553], [1.712, 8.558, 9.326], [0.929, 5.877, 7.776], [10.278, 2.436, 5.75], [5.354, 10.46, 11.846], [7.044, 1.832, 7.105], [7.216, 1.162, 20.196], [3.152, 3.114, 22.759], [3.745, 10.401, 17.549], [1.903, 6.605, 24.345], [6.006, 4.86, 24.769], [4.605, 0.332, 13.186], [2.868, 6.376, 20.662], [0.756, 4.856, 24.771], [1.904, 3.108, 24.345], [4.556, 8.553, 17.434], [8.401, 3.107, 22.759], [9.298, 6.389, 18.904], [9.114, 9.734, 18.652], [9.815, 8.356, 23.241], [7.153, 3.108, 24.345], [9.508, 4.656, 15.076], [3.056, 2.96, 20.601], [0.759, 8.356, 24.765], [4.566, 8.36, 23.241], [5.68, 10.109, 22.955], [5.459, 1.08, 17.273], [5.56, 5.286, 14.609], [4.931, 10.192, 19.424], [0.758, 1.358, 24.768], [8.4, 6.611, 22.758], [6.978, 8.592, 20.484], [1.434, 6.866, 19.515], [5.583, 1.741, 19.133], [3.199, 4.861, 24.717], [8.276, 6.682, 20.528], [0.429, 6.604, 22.955], [3.125, 1.522, 18.816], [6.671, 6.624, 19.054], [4.354, 4.822, 21.175], [5.307, 8.138, 19.279], [1.868, 1.35, 20.972], [0.431, 3.108, 22.955], [3.15, 10.107, 22.757], [0.192, 7.959, 17.025], [9.816, 4.856, 23.242], [9.538, 1.295, 21.097], [9.63, 4.929, 21.105], [3.181, 10.355, 20.558], [4.149, 6.384, 19.103], [8.45, 1.361, 24.717], [1.902, 10.106, 24.342], [0.317, 5.121, 19.146], [9.827, 3.249, 19.102], [4.001, 8.287, 20.974], [9.816, 1.358, 23.241], [6.008, 1.358, 24.77], [7.152, 6.609, 24.344], [8.334, 10.051, 20.732], [3.2, 8.358, 24.715], [5.73, 4.925, 19.604], [3.2, 1.36, 24.71], [6.92, 3.341, 19.039], [8.447, 4.859, 24.714], [4.566, 4.859, 23.242], [1.838, 4.535, 20.51], [8.451, 8.359, 24.717], [8.4, 10.11, 22.76], [8.428, 3.155, 20.511], [5.68, 3.108, 22.956], [3.151, 6.608, 22.758], [6.009, 8.361, 24.768], [9.5, 8.37, 21.148], [0.427, 10.107, 22.955], [7.157, 4.918, 20.98], [4.568, 1.358, 23.239], [7.154, 10.108, 24.346], [5.679, 6.61, 22.954], [5.088, 3.819, 15.743], [9.449, 3.014, 14.814], [2.22, 0.579, 13.795], [2.281, 9.659, 18.9], [4.006, 6.418, 14.934], [0.48, 2.378, 15.216], [4.389, 3.487, 19.025], [5.786, 1.76, 14.904], [1.442, 4.802, 17.545], [8.252, 2.291, 15.78], [5.518, 3.41, 10.97], [0.51, 1.159, 19.018], [2.662, 6.904, 17.095], [7.196, 6.296, 15.225], [2.961, 2.984, 13.379], [3.546, 7.307, 12.807], [1.495, 8.457, 13.63], [3.003, 0.726, 15.947], [10.204, 10.481, 16.309], [3.007, 3.179, 16.711], [9.494, 9.13, 17.046]]}, "structure_after_r2SCAN": {"cell_angstrom": [10.5, 10.5, 30.0], "elements": "Si O Si O Si O Si Si O O O Si O Si O O O Si O O O O Si O Si O O O O Si O O O O O O Si Si Si Si Si O O O O O Si O O O O O O O O O Si O O O Si Si O O O Si O Si O O Si Si O O Hf Hf O O Hf O Hf O O O O Hf Hf O Hf O Hf O O Hf O O O O O Hf O Hf O O O O Hf O O O O Hf O O Hf O O Hf Hf O O Hf O Hf Hf O Hf O O O Hf O O O Hf O O O O O O Hf Hf O O Tc Sr O O O O Sr O O O Sr Sr O O Sr O O O Sr Tc", "tags": "010100001111110111111101100110010010111010000111100000100001010011010010121221122121122112221112211121211111221211112211122212121221221222121222111111111111111111111", "positions_angstrom": [[3.743, 9.258, 7.326], [7.13, 10.211, 11.877], [0.996, 9.025, 6.485], [5.121, 1.679, 20.536], [5.669, 6.847, 7.492], [3.729, 0.395, 7.54], [1.188, 6.043, 6.165], [9.689, 3.949, 5.934], [0.401, 6.275, 12.269], [7.332, 8.161, 13.555], [0.062, 0.644, 12.068], [8.744, 1.089, 9.378], [8.284, 8.347, 16.127], [1.169, 5.784, 10.949], [6.398, 7.084, 8.918], [5.358, 5.462, 12.192], [0.802, 3.069, 11.698], [7.039, 8.553, 12.021], [0.294, 4.807, 10.013], [9.154, 10.148, 10.028], [3.156, 2.509, 10.759], [2.483, 4.977, 11.467], [3.985, 4.706, 6.287], [9.37, 2.491, 13.345], [2.403, 3.366, 11.941], [5.349, 4.508, 5.361], [6.988, 3.467, 7.195], [8.993, 2.169, 10.599], [5.383, 8.657, 11.697], [10.188, 5.199, 8.6], [9.614, 4.097, 7.561], [9.88, 8.646, 12.037], [8.946, 6.193, 8.884], [3.477, 3.138, 6.525], [1.628, 7.106, 10.096], [4.702, 2.614, 8.607], [6.405, 4.349, 11.648], [0.248, 7.704, 13.07], [4.634, 2.189, 10.184], [4.295, 1.884, 7.222], [10.015, 2.166, 11.879], [2.595, 9.152, 6.177], [4.532, 5.652, 7.537], [8.241, 4.316, 5.229], [0.747, 9.041, 8.096], [4.964, 0.59, 10.381], [8.176, 7.411, 14.749], [9.74, 7.409, 14.3], [7.762, 7.565, 10.98], [8.18, 1.117, 6.19], [0.695, 7.567, 5.818], [9.844, 1.242, 8.2], [0.072, 10.287, 5.997], [0.232, 5.026, 5.348], [1.312, 9.615, 10.471], [2.716, 5.594, 5.762], [6.854, 4.629, 6.043], [5.634, 1.477, 6.41], [7.288, 1.22, 8.601], [7.116, 3.891, 13.007], [9.772, 1.103, 6.548], [10.327, 9.86, 11.109], [5.046, 8.304, 6.99], [3.22, 8.6, 8.719], [7.312, 5.015, 10.458], [7.613, 6.45, 9.802], [6.85, 6.189, 6.553], [1.714, 8.542, 9.324], [0.929, 5.877, 7.776], [10.278, 2.436, 5.75], [5.454, 10.352, 11.749], [7.044, 1.832, 7.105], [7.787, 1.28, 19.511], [3.734, 3.282, 22.198], [4.174, 10.467, 17.066], [2.486, 6.774, 23.785], [6.589, 5.028, 24.209], [4.761, 0.441, 13.03], [3.441, 6.516, 20.13], [1.339, 5.024, 24.211], [2.486, 3.276, 23.785], [5.058, 8.667, 16.879], [8.984, 3.275, 22.199], [9.864, 6.707, 18.3], [9.829, 9.902, 18.109], [10.398, 8.524, 22.681], [7.736, 3.276, 23.785], [10.01, 4.722, 15.14], [3.635, 3.125, 20.066], [1.341, 8.524, 24.205], [5.148, 8.528, 22.68], [6.263, 10.278, 22.395], [5.846, 1.163, 16.646], [5.851, 5.202, 14.293], [5.474, 10.325, 18.861], [1.341, 1.526, 24.208], [8.983, 6.779, 22.198], [7.564, 8.762, 19.867], [1.988, 7.02, 18.99], [6.091, 1.867, 18.522], [3.782, 5.029, 24.157], [8.815, 6.869, 19.972], [1.012, 6.772, 22.395], [3.708, 1.642, 18.311], [7.226, 6.762, 18.501], [4.91, 4.974, 20.615], [5.868, 8.285, 18.725], [2.446, 1.52, 20.448], [1.014, 3.276, 22.394], [3.732, 10.275, 22.197], [0.861, 8.142, 16.519], [10.398, 5.024, 22.682], [10.088, 1.472, 20.516], [10.187, 5.126, 20.492], [3.762, 10.518, 20.06], [4.706, 6.529, 18.564], [9.033, 1.53, 24.156], [2.485, 10.274, 23.782], [0.827, 5.318, 18.631], [10.334, 3.426, 18.501], [4.606, 8.424, 20.428], [10.399, 1.527, 22.681], [6.59, 1.526, 24.21], [7.734, 6.777, 23.784], [8.9, 10.228, 20.197], [3.783, 8.526, 24.155], [6.284, 5.061, 19.046], [3.782, 1.528, 24.15], [7.447, 3.477, 18.458], [9.03, 5.027, 24.153], [5.148, 5.027, 22.682], [2.399, 4.68, 19.907], [9.034, 8.527, 24.157], [8.982, 10.278, 22.199], [8.958, 3.291, 19.923], [6.262, 3.277, 22.396], [3.733, 6.777, 22.198], [6.591, 8.529, 24.208], [10.053, 8.54, 20.573], [1.01, 10.275, 22.395], [7.725, 5.057, 20.403], [5.15, 1.526, 22.679], [7.736, 10.276, 23.786], [6.262, 6.778, 22.394], [5.394, 3.647, 15.227], [9.798, 3.068, 15.068], [2.346, 0.438, 13.592], [2.808, 9.765, 18.472], [4.316, 6.34, 14.638], [0.713, 2.334, 15.671], [4.924, 3.642, 18.448], [6.453, 1.746, 14.435], [1.884, 4.953, 16.987], [8.45, 2.571, 15.97], [5.739, 3.029, 10.967], [1.104, 1.321, 18.488], [3.152, 7.029, 16.71], [7.484, 6.051, 15.097], [2.798, 2.97, 13.401], [3.624, 7.08, 12.601], [1.647, 8.372, 13.396], [2.929, 0.638, 15.724], [10.116, 10.227, 15.453], [3.294, 3.193, 16.173], [9.929, 9.009, 16.625]]}, "run_times": ["melt and quench of 2 cells with the learned potential PET-MAD, 64 runs (165 atoms): 2,570 to 5,866 s each on 4 vCPUs (AMD EPYC, Intel Xeon).", "r²SCAN relaxation, 127 runs (165 atoms): 171 to 1,228 s each on 16 vCPUs (AMD EPYC, Intel Xeon).", "HSE06 single point, 4 runs (165 atoms): 699 to 2,235 s each on 16 vCPUs (AMD EPYC, Intel Xeon)."]}